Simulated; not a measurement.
{"formula": "Si2ON2", "space_group": "Cmc2_1", "property": "point defect", "of": {"defect": "Re on Si's site"}, "method": {"name": "HSE06 supercell at one k-point, with the atoms relaxed from where r²SCAN left them after a search in PBEsol, and corrected for its size, with r²SCAN's changes of energy in a larger supercell of 160 atoms", "program": "VASP 6.6.1, with our DFT code for the band gap and the permittivities, and pydefect 0.10.1 for the correction", "known_error": "Twelve levels of V to Ni in five semiconductors, none an oxide or halide, lay 0.2 eV too near the valence band on average and up to 0.75; those tests had no larger supercell, no relaxation in the hybrid and no 4d or 5d guest. This method failed a later check on impurities of many sorts, though it would have passed without the cases in Ge. It missed 11 of 52 measured levels, and we allowed at most a fifth. With each missed one put at a band edge, it was off by 17% of the gap on average, and a guess of mid-gap by 24%. That leaves out 54 more, which it hadn't settled or hadn't been run for. Of the 33 in hosts other than Ge it missed 2, and was off by 9%, against that guess's 24%."}, "notes": ["Charges from +3 to −3 were calculated, in a supercell of 80 atoms whose images lie 10.5 Å apart. There, at one mean-value k-point, away from Γ, VASP relaxed 41 defect structures with PBEsol, and then, with r²SCAN, the best at each charge that the defect held. A relaxation stops, often at its first step in the second functional, once it is predicted to gain under 4 meV more in the first or 8 meV in the second, and that gain is counted. One that runs out of steps may have up to 50 meV left. The size correction (after Kumagai and Oba) uses a static permittivity of 5.3 to 6.4 by axis.", "Spin–orbit coupling is left out, though it is strong in the 5d shell of Re, so any level or spin that involves that shell is less sure.", "The remaining notes are on the crystal's structure and ground state.", "The gap in r²SCAN is typically 20 to 30% too narrow, by our tests."], "caution": "Some of these results are doubtful; see the notes after them.", "values": {"stable_charges": null, "transition_levels": null}, "structure": {"cell": {"a": 8.885, "b": 5.501, "c": 4.856}, "sites": [["Si", "8b", 0.1768, 0.1506, 0], ["O", "4a", 0, 0.2108, 0.0513], ["N", "8b", 0.2183, 0.1241, 0.6552]], "relaxed_in": "r²SCAN", "starting_structure": "a measured one from the Crystallography Open Database"}, "ground_state": {"method": "r²SCAN", "program": "our DFT code", "energy_above_hull_meV_per_atom": 0, "magnetic_order": "none"}, "notes_on_the_results": {"notes": ["VASP then relaxed the perfect cell and seven of the defect's structures in HSE06, on the same lattice. The perfect cell's atoms moved by up to 0.03 Å, which gained 0.02 eV, and the defect's structures were given the same moves beforehand. The valence-band top is the perfect cell's highest level, moved by r²SCAN's step from its k-point to the true top. The gap of 6.59 eV is HSE06's by our DFT code on r²SCAN's structure, less the 0.02 eV by which relaxing narrowed it at the cell's k-point.", "With r²SCAN, VASP also relaxed the states that are stable or nearly so in a larger supercell, of 160 atoms whose images lie 13.2 Å apart, and corrected them likewise. That changed their energies by −0.06 eV at +2, −0.02 eV at +1, −0.05 eV at 0, −0.07 eV at −1, −0.19 eV at −2 and −0.24 eV at −3. HSE06 wasn't run in that cell, and its energies at those charges are given the same changes. A still larger cell might move a level by up to as much again, either way.", "Its levels in HSE06 aren't settled, since not every run finished soundly.", "Counting from the valence-band top, the study from r²SCAN's energies, in HSE06's gap of 6.61 eV on r²SCAN's structure, has (+2/+1) at 1.04 eV; (+1/0) at 2.85 eV; (0/−1) at 4.57 eV; (−1/−2) at 5.10 eV; (−2/−3) at 5.21 eV.", "These further numbers aren't settled. HSE06 has only a state at a charge of +3, and so no level.", "This defect has settled charges or levels only in r²SCAN, so no other functional confirms them.", "Across a series of dopants on Si's site in this crystal, r²SCAN, HSE06 and DD-RSH-CAM mostly agree on the trend of the levels that all three give as values. Among 9 dopants, 36 pairs of those levels have the same charges and lie at least 5% of the gap apart in some functional, and all three put 34 of these pairs in the same order. That leaves out any level that one of them doesn't settle, on which they may agree less. On whether a dopant can turn positive, negative, both or neither anywhere in the gap, they agree for 6 of the 7 whose stable charges all three give."]}, "run_times": {"this_property": ["Our DFT code, r²SCAN single point (10 atoms, 72 k-points): 4 s on 4 vCPUs (AMD EPYC).", "Our DFT code, HSE06 single point with band energies (10 atoms, 60 k-points, bands at 2 k-points): 28 s on 16 vCPUs (AMD EPYC).", "Our DFT code, r²SCAN single point with band energies (10 atoms, 180 k-points, bands at 4 k-points): 5 s on 4 vCPUs (AMD EPYC).", "Our DFT code, r²SCAN DFPT Γ-point phonons, permittivity and Born charges with their ground state (10 atoms, 72 k-points, further k-points of its own for the field's response): 14 s on 16 vCPUs (AMD EPYC).", "pydefect, finite-size charge corrections, 50 runs: 2 to 3 s each on 4 vCPUs (AMD EPYC), summing to 1.8 min.", "Its runs, timed or not, include those on the perfect crystal, and the semilocal search for the defect's structures."]}}